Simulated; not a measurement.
{"formula": "Cu2Al2TeSe3", "space_group": "C2", "property": "band gap", "method": {"name": "HSE06, without phonons or spin–orbit coupling, but for the values that name the coupling", "program": "dft", "known_error": "In our tests on 80 compounds of Cu or Ag, HSE06 missed the measured gap by 0.35 eV on average, and was usually too narrow."}, "notes": ["The change that spin–orbit coupling makes to the gap is from HSE06 made self-consistent with it."], "values": {"band_gap_eV": 2.09, "gap_type": "direct", "valence_top_at": "Γ", "conduction_bottom_at": "Γ", "least_direct_gap_eV": 2.09, "band_gap_with_spin_orbit_eV": 2.0, "least_direct_gap_with_spin_orbit_eV": 2.0}, "structure": {"cell": {"a": 12.588, "b": 5.706, "c": 5.711, "beta": 116.32}, "sites": [["Cu", "4c", 0.131, 0, 0.8682], ["Al", "4c", 0.1294, 0.5246, 0.3908], ["Te", "2a", 0, 0.2562, 0], ["Se", "2b", 0, 0.7639, 0.5], ["Se", "4c", 0.2499, 0.2649, 0.746]], "relaxed_in": "r²SCAN", "starting_structure": "a calculated one from the Open Quantum Materials Database"}, "ground_state": {"method": "r²SCAN", "program": "dft", "energy_above_hull_meV_per_atom": 16, "band_gap_eV": 1.38, "band_gap_with_spin_orbit_eV": 1.34, "magnetic_order": "none"}, "run_times": {"this_property": ["HSE06 single point with band energies (8 atoms, 75 k-points, bands at 2 k-points): 75 s on 16 vCPUs (AMD EPYC).", "HSE06 single point (8 atoms, 3×3×3 k-mesh): 25 s on 16 vCPUs (AMD EPYC).", "HSE06+SOC single point (8 atoms, 3×3×3 k-mesh): 2.3 min on 16 vCPUs (AMD EPYC).", "Together these used 64 vCPU-minutes."]}}